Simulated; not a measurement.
{"formula": "KCrGeS3", "space_group": "P2_1/m", "property": "orbital make-up of the electronic states", "method": {"name": "r²SCAN, with Löwdin's projections of the states", "program": "our DFT code", "known_error": "In our tests on 61 crystals, our DFT code and VASP agreed within 0.05 eV on a centre and 1 point on a share nine times in ten, but another choice of orbitals often changes a share by 10 to 60% of itself, and typically moves a centre by 0.1 eV, or by 0.3 for an early metal's d and 0.7 for a metal's p."}, "notes": ["Our DFT code projects the states on free atoms' orbitals, made orthogonal by Löwdin's method, and our own script averages over energy, so counts and shares are approximate.", "A shell's centre is the mean energy of the middle 80% of its filled states, over all its element's atoms, and its marks are the means around their 10% and 90% points. Its count includes its share of the bonds, so a formally empty shell has one too.", "Energies are from the valence-band top, and states are counted down to −17 eV. A shell may have gaps between its marks, so its centre is a mean and needn't be a level. Weight in a distant band can pull a mark far out, and the centre too.", "The shares of the highest filled and the lowest empty state are means over any states that are degenerate with them. Those within 0.3 eV can differ, since a flatter band nearby can outweigh that state.", "The rest of the states lies in shells that aren't named, such as most elements' outer s, or in no orbital, as between the atoms. Most metals' empty p shells aren't projected on, so their neighbours' counts and shares take in part of that weight.", "The remaining notes are on the crystal's structure and ground state.", "r²SCAN can choose the wrong magnetic order, or give one to a crystal that really has none."], "caution": "The crystal's structure or ground state is in some doubt; see the notes after the results.", "structure": {"cell": {"a": 7.904, "b": 3.633, "c": 10.229, "beta": 111.22}, "sites": [["K", "2e", 0.2087, 0.25, 0.2475], ["Cr", "2e", 0.6234, 0.25, 0.1501], ["Ge", "2e", 0.144, 0.25, 0.5604], ["S", "2e", 0.1468, 0.25, 0.7869], ["S", "2e", 0.5952, 0.25, 0.9104], ["S", "2e", 0.6401, 0.25, 0.3962]], "relaxed_in": "r²SCAN", "starting_structure": "a calculated one from the Open Quantum Materials Database"}, "values": {"filled_shells": {"K 3p": {"electrons_per_atom": 6.0, "centre_eV": -14.78, "lower_mark_eV": -15.0, "upper_mark_eV": -14.5}, "Cr 3d": {"electrons_per_atom": 4.7, "centre_eV": -2.73, "lower_mark_eV": -5.7, "upper_mark_eV": -1.3}, "Ge 4s": {"electrons_per_atom": 1.6, "centre_eV": -7.93, "lower_mark_eV": -14.1, "upper_mark_eV": -1.4}, "Ge 4p": {"electrons_per_atom": 2.2, "centre_eV": null, "lower_mark_eV": null, "upper_mark_eV": -1.5}, "S 3p": {"electrons_per_atom": 4.7, "centre_eV": -3.46, "lower_mark_eV": -5.6, "upper_mark_eV": -1.6}}, "shares_within_0.3_eV_of_the_valence_band_top_percent": {"S 3p": 47, "Ge 4s": 23, "Ge 4p": 16, "Cr 3d": 7, "the rest": 7}, "shares_within_0.3_eV_of_the_conduction_band_bottom_percent": {"Cr 3d": 47, "S 3p": 32, "Ge 4p": 5, "Ge 4s": 3, "the rest": 13}, "shares_of_the_highest_filled_state_percent": {"S 3p": 52, "Ge 4s": 22, "Ge 4p": 15, "Cr 3d": 5, "the rest": 6}, "shares_of_the_lowest_empty_state_percent": {"Cr 3d": 38, "S 3p": 25, "Ge 4p": 6, "Ge 4s": 5, "the rest": 26}, "other_spins_edge_below_the_valence_band_top_eV": 0.13, "other_spins_edge_above_the_conduction_band_bottom_eV": 0.43, "top_and_bottom_have_opposite_spins": false}, "ground_state": {"method": "r²SCAN", "program": "our DFT code", "energy_above_hull_meV_per_atom": 41, "magnetic_order": "ferromagnetic", "kind_of_order_is_decided_in_this_method": false}, "notes_on_the_results": {"notes": ["Part of Ge 4p lies far down, among the s bands, which pull its lower mark down to −13.7 eV, and can pull its centre too, which comes out at −5.32 eV, so neither is given as a value.", "The highest energy at which K 3p holds most of the states is −14.51 eV, with no empty range between that and the next filled states.", "The remaining notes are on the crystal's structure and ground state.", "The magnetic order is undecided, since the lowest states are too close to rank with confidence.", "Without a U, the gap in r²SCAN of a compound with moments on an open d shell can be several times too narrow."]}, "run_times": {"this_property": ["Our DFT code, r²SCAN single point with density of states (12 atoms, 84 k-points, 720-point k-mesh for the density of states, spin-polarised): 2.0 min on 16 vCPUs (Intel Xeon)."]}}